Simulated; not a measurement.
{"material": "amorphous Si₅₉Al₃₀Zr₁₁ oxynitride with 34% N", "nominal_atomic_percent": {"Al": 11.62, "N": 20.83, "O": 40.43, "Si": 22.86, "Zr": 4.26}, "how_its_cells_were_made": "The learned potential PET-MAD-S 1.6 cooled 6 melts of about 98 atoms (starting temperature 3600 to 4100 K) at 79 to 89 K/ps, with its pressure corrected to DFT's, to 45% of their starting temperature, and then to 300 K in a few ps. VASP, in r²SCAN+rVV10 without spin, then relaxed each glass's atoms and volume at 0 K. Springs kept the hot anions from pairing. So fast a quench leaves more disorder than a real glass has, and the composition may really crystallise or unmix.", "cell": "Number 5 of 6. One cell's values scatter about the glass's.", "atoms_in_the_cell": {"Al": 11, "N": 21, "O": 39, "Si": 23, "Zr": 4}, "structure": {"method": "A learned potential's quench, last relaxed in r²SCAN+rVV10 by our DFT code.", "cubic_cell_side_angstrom": 10.534, "positions_angstrom": {"Al": [[5.25, 3.89, 4.18], [9.53, 9.72, 10.53], [3.59, 10.31, 5.2], [5.64, 5.13, 9.38], [7.31, 5.6, 5.09], [5.28, 8.98, 7.27], [3.34, 3.57, 9.38], [6.08, 9.57, 10.36], [6.18, 3.71, 1.48], [8.08, 5.66, 0.62], [9.78, 0.58, 2.79]], "N": [[7.16, 6.1, 9.51], [0.46, 7.57, 3.81], [5.5, 5.85, 4.21], [2.32, 10.07, 10.23], [2.21, 9.14, 5.02], [2.32, 4.04, 7.63], [3.3, 1.35, 4.34], [1.4, 1.62, 8.54], [4.52, 3.64, 2.49], [10.3, 3.87, 7.46], [9.99, 4.97, 2.8], [4.23, 1.88, 9.27], [4.26, 10.4, 6.87], [7.71, 5.09, 6.87], [6.46, 8.08, 2.93], [9.89, 5.63, 0.19], [5.25, 8.05, 5.65], [2.07, 5.39, 1.55], [0.09, 8.32, 10.06], [8.79, 2.13, 3.14], [2.52, 3.13, 0.44]], "O": [[10.28, 0.37, 1.08], [6.04, 3.6, 10.2], [0.01, 3.23, 1.19], [7.44, 10.48, 7.35], [1.9, 3.27, 3.22], [6.16, 2.03, 4.18], [2.93, 0.87, 1.69], [6.51, 5.6, 1.64], [0.94, 6.19, 6.31], [7.41, 9.46, 5.1], [4.81, 4.32, 8.07], [4.01, 5.28, 10.15], [4.82, 9.82, 1.03], [5.39, 8.85, 8.98], [0.69, 0.91, 3.63], [6.66, 0.76, 9.66], [1.87, 8.79, 7.97], [7.21, 4.13, 4.09], [8.78, 7.18, 2.01], [1.17, 6.02, 8.92], [8.0, 3.86, 1.26], [4.3, 3.67, 5.59], [5.91, 1.85, 1.23], [8.72, 9.72, 2.88], [2.51, 8.84, 2.22], [5.01, 10.03, 3.98], [3.74, 6.07, 6.45], [9.44, 6.73, 8.22], [9.69, 9.23, 6.46], [7.42, 7.88, 7.26], [9.18, 0.26, 9.22], [3.16, 6.97, 3.98], [8.04, 2.52, 8.25], [2.72, 7.54, 10.3], [8.58, 6.61, 4.56], [4.36, 6.85, 1.67], [1.22, 2.3, 5.76], [7.72, 9.12, 0.56], [8.41, 2.62, 5.8]], "Si": [[10.36, 6.71, 9.57], [9.26, 3.48, 2.25], [0.41, 4.94, 1.33], [1.75, 1.95, 4.23], [7.92, 8.56, 2.17], [8.61, 3.6, 7.11], [1.1, 2.72, 7.3], [2.85, 3.81, 1.99], [9.71, 6.57, 3.4], [2.02, 8.15, 3.64], [7.7, 2.56, 4.35], [5.61, 1.99, 10.15], [0.93, 5.18, 7.54], [8.12, 9.22, 6.53], [3.16, 9.88, 1.16], [1.7, 8.61, 9.59], [5.64, 6.59, 2.61], [7.87, 6.41, 8.0], [7.93, 0.93, 8.54], [4.3, 6.77, 5.1], [3.8, 4.5, 6.83], [3.21, 6.3, 0.65], [6.07, 8.88, 4.41]], "Zr": [[4.65, 1.21, 2.89], [1.31, 1.58, 0.18], [0.84, 8.2, 6.14], [3.1, 0.39, 8.37]]}}, "density": {"method": "The volume that VASP's r²SCAN+rVV10 gave after the learned potential's quench.", "known_error": "It was 4% from the measured density (root mean square) in 45 oxide glasses and dense films.", "g_per_cm3": 3.16}, "thermal_conductivity": {"method": "Calculated by the harmonic theory of Allen and Feldman, in r²SCAN+rVV10 without spin, by our plane-wave PAW DFT code. That relaxed the cell's atoms again at its volume, to 0.003 eV/Å, and found its force constants by perturbation theory, at 500 eV and Γ. They were interpolated to 4×4×4 wavevectors, with the long-ranged forces of the Born charges. A mode's diffusivity sums its couplings to the others by the heat flux, and we gave that sum's delta function a Gaussian's standard deviation of 1.6 meV, which is four spacings of the lower half of the modes. The modes have Bose–Einstein statistics, and the structure is frozen at every temperature. Anharmonicity, the long free paths of sound waves, any electrons' heat and a film's interfaces are left out.", "known_error": "It usually reads low, and it failed its check on films. For about 55 bulk oxide glasses at room temperature, it gave a median 0.8 of the measured value, and 0.65 to 1.1 for eight in ten. About a quarter of those were measured as diffusivities, which we multiplied by our own heat capacities. For 19 oxide and nitride films the median was 0.8 too, but that range was 0.5 to 1.6, and it predicted the changes between one laboratory's films no better than assuming none. In–Zn and In–Ga–Zn oxides read 0.45 to 0.75, and no oxide of Hf or Zr could be checked. Other temperatures are nearly unchecked, and the cold values can be much lower still, as Si₃N₄'s was at 100 K.", "at_300_k_w_per_m_k": 1.11, "along_x_y_and_z_at_300_k_w_per_m_k": [1.14, 1.04, 1.14], "by_temperature_w_per_m_k": {"100 K": 0.47, "150 K": 0.709, "200 K": 0.883, "250 K": 1.01, "300 K": 1.11, "400 K": 1.24, "500 K": 1.32, "600 K": 1.37}}, "dielectric_response": {"method": "Perturbation theory in r²SCAN+rVV10 by our DFT code, on a shifted 2×2×2 mesh, with the ions' part from the harmonic modes at Γ. One soft mode can dominate that part in a cell.", "known_error": "These weren't themselves checked against measurements. In 356 oxide cells both constants were a median 2% above those of a method in VASP, whose static constant erred by about 25% against measured oxides. That one was 1.6 to 1.8 times too high for five of nine films with much La or Zr, and only 0.4 to 0.6 of the four highest measured constants, those of Nb₂O₅, SrTa₂O₆, LaLuO₃ and a bismuth borate.", "electronic_dielectric_constant": 3.32, "static_dielectric_constant": 9.07, "mean_born_charges_e": {"Al": 2.83, "N": -2.32, "O": -1.96, "Si": 3.32, "Zr": 4.36}}, "run_times": ["r²SCAN+rVV10 relaxation, perturbation theory with a field and Allen–Feldman sums in our DFT code (98 atoms): 392 s on 16 vCPUs (AMD EPYC)."]}